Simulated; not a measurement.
{"formula": "TiVRh", "space_group": "Cmmm", "property": "electric field gradients and quadrupole couplings", "method": {"name": "r²SCAN", "program": "dft", "known_error": "In our tests on 74 crystals, none a known magnet or with a U, 83 quadrupole couplings lay typically 10% from the measured ones, but small ones can be far off, and in four salts with nearly degenerate d orbitals Fe's Mössbauer splittings were mostly 1.6 to 3 times too large."}, "notes": ["The gradients are for atoms at rest. Vzz is the tensor's principal value of largest size. A coupling is the size of eQVzz/h, for the isotope's tabulated quadrupole moment Q (Stone, IAEA, INDC(NDS)-0833, 2021). A site's number counts its element's sites in the structure's order.", "The gradients are those of the magnetic state, whose order, uneven filling of the orbitals or slight distortion can give a site a gradient or an asymmetry that the structure's symmetry forbids. Where it makes a site's atoms differ, the largest is given. An NQR line leaves out the hyperfine field of that order, which would split it."], "caution": "Some of these results are doubtful; see the notes after them.", "values": {"sites": {"Ti": {"Vzz_1e21_V_per_m2": -0.49, "asymmetry": 0.5, "isotope": "49Ti", "quadrupole_coupling_size_MHz": 2.94, "highest_NQR_line_MHz": 0.613}, "V1": {"Vzz_1e21_V_per_m2": -2.56, "asymmetry": 0.58, "Vzz_axis": "along a", "isotope": "51V", "quadrupole_coupling_size_MHz": 3.22, "highest_NQR_line_MHz": 0.665}, "V2": {"Vzz_1e21_V_per_m2": -4.37, "asymmetry": 0.37, "Vzz_axis": "along c", "isotope": "51V", "quadrupole_coupling_size_MHz": 5.49, "highest_NQR_line_MHz": 1.16}, "Rh": {"Vzz_1e21_V_per_m2": 5.86, "asymmetry": 0.95}}}, "structure": {"cell": {"a": 4.202, "b": 13.239, "c": 3.102}, "sites": [["Ti", "4i", 0, 0.3375, 0], ["V", "2a", 0, 0, 0], ["V", "2c", 0.5, 0, 0.5], ["Rh", "4j", 0, 0.1689, 0.5]], "relaxed_in": "r²SCAN", "starting_structure": "a calculated one from the Alexandria database"}, "ground_state": {"method": "r²SCAN", "program": "dft", "energy_above_hull_meV_per_atom": 16, "magnetic_order": "antiferromagnetic"}, "notes_on_the_results": {"notes": ["By Löwdin's projections, V1's d orbitals hold 3.88 electrons, and dxy + dx²−y² − (dxz + dyz)/2 − dz² is −0.29, with z along the axis of Vzz; V2's d orbitals hold 4.04 electrons, and dxy + dx²−y² − (dxz + dyz)/2 − dz² is −0.02, with z along the axis of Vzz. These counts move charge from anions to cations, so they compare only between sites with like neighbours, and to about 0.03 electron. A positive imbalance makes Vzz more positive, but uneven p orbitals, which aren't counted, often outweigh it.", "At Ti and Rh, a coarser mesh of k-points may change the gradient by up to a quarter, or by 0.04 × 10²¹ V/m² where it is small.", "Where the asymmetry is near 1, Vzz's sign and axis say little.", "The remaining notes are on the crystal's structure and ground state.", "Only some starts reach its moments, and DFT often gives such a metal moments that the real one lacks, so this one's may not be real."]}, "run_times": {"this_property": ["r²SCAN single point with electric field gradients, 2 runs (12 atoms, spin-polarised): 36 s (540 k-points) and 63 s (1,088 k-points) on 16 vCPUs (AMD EPYC).", "r²SCAN single point (12 atoms, 540 k-points, spin-polarised): 41 s on 16 vCPUs (AMD EPYC).", "Together these used 37 vCPU-minutes."]}}